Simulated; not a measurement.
{"material": "amorphous SiO₂/largely crystalline HfO₂ with an oxide layer of 50% W and 50% Zr", "family": "dipole layers between amorphous silica and largely crystalline hafnia", "design": {"dopant": "W", "codopant": "Zr", "share": 50}, "added_cations_1e14_per_cm2": {"W": 3.63, "Zr": 3.63}, "method": "Learned potentials made this structure. NEP89 quenched the two films, and PET-MAD relaxed them, and then, with every mass set to 25 u, melted the middle of the stack at 5000 K, held it at 3200 K for 4.5 ps, cooled it to 1400 K in 9 ps and then to 100 K, and relaxed it. r²SCAN at 500 eV (PAW, Γ point, dipole correction) then relaxed it for up to 12 steps, towards 0.12 eV/Å. Atoms tagged 0 stayed where the potentials put them, and those tagged 2 moved as one body. The undoped stacks' and crystalline oxides' values were calculated beforehand in the DFT code, with the same PAW files. A threshold shift is the vacuum step of a blank, which is the same stack with a layer of HfO₂, less this stack's.", "check_against_measurements": "This method missed its check: for six elements, differences between mean shifts were 0.32 V off, where 0.25 was allowed and predicting no change gives 0.44. That supports a large change's direction, and not its size. The other quantities are unchecked. No measured shift was compared for W. No measured shift was compared for Zr.", "limits": "There is no silicon channel, gate metal or fixed charge, and the layer was put at the interface by hand. The potentials have no explicit long-range electrostatics. PET-MAD's energies favour large dipoles more than r²SCAN's do, so it probably exaggerates differences between layers. The slab's free faces can set its gap. The melt's height is fixed by an assumed volume for each oxide, which the added thickness mostly repeats.", "note": "This is one small glass. Its step scatters from glass to glass by 0.6 to 1.2 V, depending on the layer, so only the mean of many is a prediction. A state's shares are as the DFT code divides it among the atoms, and another division would give other shares.", "zero_of_the_shifts": "The blank only adds HfO₂ to HfO₂, which should shift nothing, yet its vacuum step lies 0.26 ± 0.05 V from that of the stack with no layer, for an unknown cause. So the zero of these shifts is unsure by about that much, and those from the blank were mostly more negative than the measured ones. This layer's mean shift is negative from the blank and positive from the stack with no layer, so the calculation doesn't show which way it moves a threshold.", "threshold_shift_of_all_cells_V": {"mean": -0.053, "standard_error": 0.065, "cells": 128, "mean_from_the_stack_with_no_layer": 0.211}, "r2SCAN": {"vacuum_step_hafnia_less_silica_eV": -1.085, "slab_gap_eV": 3.097, "highest_filled_state_shares": {"O": 0.94, "Si": 0.0, "Hf": 0.06, "Zr": 0.0, "W": 0.0}, "lowest_empty_state_shares": {"O": 0.39, "Si": 0.0, "Hf": 0.05, "Zr": 0.01, "W": 0.55}, "threshold_shift_V": -0.377, "largest_force_left_eV_per_angstrom": 0.081, "dopants": {"W": {"effective_coordination_number": 4.16, "oxygen_bond_angstrom": 1.809, "share_of_its_oxygens_on_Si": 0.06, "share_of_its_oxygens_on_Hf": 0.41}, "Zr": {"effective_coordination_number": 4.77, "oxygen_bond_angstrom": 2.041, "share_of_its_oxygens_on_Si": 0.11, "share_of_its_oxygens_on_Hf": 0.5}}, "Si_O_Si_bridges": 46, "oxygens_on_one_Si": 4, "O_O_bonds": 0}, "structure_from_the_learned_potentials": {"cell_angstrom": [10.5, 10.5, 30.0], "elements": "O Si O O O O O O O O O O O Si Si Si O O Si Si O O O O Si Si O Si Si O Si O Si O O O O Si O Si Si O O O Si O O O O O Si O O O O O O O Si O Si O Si O O Si Si Si Si O O O Hf O O Hf Hf O O O O O O O O O O O O Hf O O O Hf O Hf O O O O O O Hf O Hf O O Hf Hf Hf O O Hf O O O Hf Hf O O O O Hf O Hf Hf O Hf O Hf O Hf O O Hf Hf O O O Hf O O O Hf Zr O O O O O Zr O W O O O W Zr O O O O O O W O O O Zr W O O", "tags": "0110011100010000110011011111000110010011100000101001011000011110001100111112112222211121222111121121222111221121222211221121212211222112221112121111111111111111111111111111", "positions_angstrom": [[9.02, 7.674, 6.0], [5.932, 6.269, 12.01], [3.206, 7.144, 10.739], [6.569, 7.898, 8.61], [5.704, 0.952, 7.652], [3.182, 9.1, 12.475], [4.746, 3.084, 14.218], [2.266, 1.863, 9.621], [7.184, 9.766, 6.062], [5.627, 4.313, 5.434], [6.888, 3.154, 7.319], [1.036, 3.366, 11.651], [9.786, 10.264, 5.96], [10.114, 6.482, 6.338], [3.222, 9.884, 6.28], [6.782, 3.162, 5.69], [9.114, 9.212, 19.237], [4.633, 6.845, 12.783], [4.653, 4.762, 6.7], [9.652, 3.538, 5.975], [5.778, 6.131, 10.393], [0.742, 7.767, 10.402], [3.261, 10.345, 7.832], [5.713, 2.545, 9.705], [6.115, 3.4, 13.407], [1.935, 6.83, 9.824], [2.3, 9.864, 10.131], [9.908, 7.339, 11.18], [9.175, 4.836, 8.597], [6.327, 1.685, 5.2], [5.993, 0.391, 6.128], [7.528, 9.491, 10.564], [3.075, 10.355, 11.488], [0.166, 2.249, 5.833], [3.303, 5.57, 6.275], [10.176, 5.861, 11.831], [5.41, 5.811, 7.666], [2.508, 6.942, 6.692], [4.514, 0.522, 11.07], [5.031, 2.08, 11.092], [7.905, 8.553, 9.284], [2.224, 7.022, 8.285], [3.272, 8.268, 6.2], [9.987, 6.098, 7.93], [8.67, 9.215, 6.491], [1.891, 0.118, 5.659], [8.756, 7.377, 10.036], [4.352, 3.371, 7.536], [6.153, 2.289, 12.205], [10.084, 5.055, 5.528], [0.534, 0.724, 6.362], [9.688, 4.189, 9.971], [1.067, 7.062, 5.981], [2.181, 1.062, 12.123], [7.396, 3.096, 14.308], [8.748, 9.251, 8.112], [8.274, 3.358, 5.119], [9.363, 3.619, 7.558], [5.638, 2.512, 8.125], [3.731, 3.044, 11.369], [7.784, 8.851, 12.043], [6.273, 4.868, 12.702], [0.368, 4.657, 10.947], [4.597, 10.316, 5.56], [0.81, 0.624, 7.992], [6.348, 6.304, 8.866], [2.253, 2.396, 11.178], [3.238, 7.474, 12.321], [2.168, 0.381, 8.882], [7.698, 5.417, 8.861], [7.043, 7.436, 12.328], [1.556, 5.276, 10.05], [1.206, 8.178, 14.647], [0.004, 4.129, 16.339], [7.359, 9.014, 21.264], [2.106, 0.94, 24.449], [2.015, 0.119, 20.739], [7.762, 7.385, 17.659], [3.855, 7.339, 24.88], [3.854, 10.146, 24.821], [7.353, 10.148, 24.829], [7.356, 2.089, 24.879], [3.855, 4.896, 24.826], [5.223, 5.351, 15.981], [7.413, 3.709, 20.95], [3.801, 3.686, 21.21], [9.095, 4.943, 22.873], [5.794, 1.265, 19.108], [9.104, 7.664, 23.065], [9.104, 0.942, 24.451], [5.604, 10.191, 22.867], [4.06, 6.234, 20.899], [2.42, 5.331, 16.627], [7.496, 7.896, 19.554], [1.788, 6.755, 20.047], [2.105, 6.19, 24.453], [2.093, 1.194, 18.875], [9.842, 4.536, 18.873], [9.094, 10.191, 22.867], [0.45, 9.071, 21.154], [7.353, 4.898, 24.834], [5.604, 4.942, 22.872], [5.606, 0.941, 24.452], [7.03, 6.113, 20.331], [5.5, 4.891, 20.722], [5.578, 8.768, 19.399], [3.855, 2.087, 24.879], [0.356, 3.527, 23.353], [2.249, 10.371, 17.214], [2.219, 4.949, 20.798], [2.103, 4.938, 22.87], [0.406, 1.134, 21.121], [3.857, 8.776, 23.35], [2.106, 2.412, 23.061], [5.605, 7.664, 23.067], [2.102, 10.187, 22.866], [3.683, 7.808, 19.692], [9.074, 5.018, 20.715], [0.353, 10.146, 24.818], [0.356, 7.339, 24.879], [3.789, 9.056, 21.265], [7.351, 1.016, 21.027], [0.356, 8.776, 23.349], [2.043, 4.179, 18.877], [7.355, 3.532, 23.356], [9.2, 0.154, 20.74], [7.356, 7.34, 24.881], [3.856, 3.527, 23.353], [0.362, 4.206, 21.25], [5.653, 10.383, 20.75], [0.357, 2.087, 24.878], [9.104, 6.193, 24.456], [5.607, 2.414, 23.067], [2.328, 8.67, 16.116], [0.292, 8.047, 19.396], [5.606, 6.192, 24.457], [9.105, 2.415, 23.065], [0.354, 4.897, 24.824], [4.256, 6.572, 18.201], [7.449, 2.352, 19.297], [9.076, 1.42, 19.152], [2.105, 7.661, 23.063], [0.384, 10.015, 14.194], [7.355, 8.781, 23.353], [8.417, 3.662, 15.881], [8.286, 9.74, 15.509], [6.156, 8.377, 15.275], [3.891, 3.107, 16.968], [9.408, 6.878, 20.255], [9.521, 1.812, 15.421], [3.929, 2.062, 18.854], [6.271, 0.888, 15.79], [4.132, 5.016, 17.234], [10.0, 7.664, 15.334], [7.284, 9.991, 13.085], [8.126, 5.53, 15.384], [6.235, 10.04, 14.645], [4.113, 1.669, 15.495], [2.14, 9.126, 19.049], [9.377, 8.452, 12.259], [5.002, 4.114, 18.898], [7.499, 3.302, 17.537], [0.382, 6.705, 17.743], [2.02, 7.0, 13.254], [9.851, 0.106, 15.546], [4.102, 0.573, 17.351], [2.23, 1.098, 15.631], [4.601, 10.46, 14.132], [8.049, 7.393, 15.793], [0.733, 4.949, 17.722], [0.116, 10.223, 17.099], [3.882, 1.013, 20.717]]}, "structure_after_r2SCAN": {"cell_angstrom": [10.5, 10.5, 30.0], "elements": "O Si O O O O O O O O O O O Si Si Si O O Si Si O O O O Si Si O Si Si O Si O Si O O O O Si O Si Si O O O Si O O O O O Si O O O O O O O Si O Si O Si O O Si Si Si Si O O O Hf O O Hf Hf O O O O O O O O O O O O Hf O O O Hf O Hf O O O O O O Hf O Hf O O Hf Hf Hf O O Hf O O O Hf Hf O O O O Hf O Hf Hf O Hf O Hf O Hf O O Hf Hf O O O Hf O O O Hf Zr O O O O O Zr O W O O O W Zr O O O O O O W O O O Zr W O O", "tags": "0110011100010000110011011111000110010011100000101001011000011110001100111112112222211121222111121121222111221121222211221121212211222112221112121111111111111111111111111111", "positions_angstrom": [[9.02, 7.674, 6.0], [5.994, 6.348, 11.996], [3.198, 7.225, 10.774], [6.569, 7.898, 8.61], [5.704, 0.952, 7.652], [3.41, 9.182, 12.487], [5.041, 3.277, 14.325], [2.292, 1.874, 9.614], [7.184, 9.766, 6.062], [5.627, 4.313, 5.434], [6.888, 3.154, 7.319], [1.084, 3.395, 11.637], [9.786, 10.264, 5.96], [10.114, 6.482, 6.338], [3.222, 9.884, 6.28], [6.782, 3.162, 5.69], [9.704, 9.479, 19.491], [4.667, 6.809, 12.786], [4.653, 4.762, 6.7], [9.652, 3.538, 5.975], [5.781, 6.153, 10.391], [0.737, 7.811, 10.372], [3.261, 10.345, 7.832], [5.756, 2.589, 9.704], [6.368, 3.56, 13.441], [1.952, 6.877, 9.838], [2.39, 9.899, 10.154], [9.923, 7.379, 11.185], [9.175, 4.836, 8.597], [6.327, 1.685, 5.2], [5.993, 0.391, 6.128], [7.571, 9.56, 10.543], [3.193, 10.418, 11.49], [0.166, 2.249, 5.833], [3.303, 5.57, 6.275], [10.216, 5.904, 11.837], [5.41, 5.811, 7.666], [2.508, 6.942, 6.692], [4.628, 0.617, 11.122], [5.121, 2.182, 11.135], [7.902, 8.566, 9.292], [2.224, 7.022, 8.285], [3.272, 8.268, 6.2], [9.987, 6.098, 7.93], [8.67, 9.215, 6.491], [1.891, 0.118, 5.659], [8.751, 7.393, 10.055], [4.352, 3.371, 7.536], [6.259, 2.442, 12.234], [10.084, 5.055, 5.528], [0.534, 0.724, 6.362], [9.718, 4.225, 9.975], [1.067, 7.062, 5.981], [2.269, 1.103, 12.119], [7.693, 3.35, 14.315], [8.748, 9.251, 8.112], [8.274, 3.358, 5.119], [9.363, 3.619, 7.558], [5.638, 2.512, 8.125], [3.781, 3.104, 11.371], [7.833, 8.951, 12.035], [6.488, 5.0, 12.688], [0.398, 4.69, 10.955], [4.597, 10.316, 5.56], [0.81, 0.624, 7.992], [6.348, 6.304, 8.866], [2.309, 2.433, 11.168], [3.32, 7.55, 12.352], [2.168, 0.381, 8.882], [7.698, 5.417, 8.861], [7.01, 7.591, 12.29], [1.589, 5.322, 10.074], [1.632, 8.357, 14.895], [0.354, 4.374, 16.574], [7.938, 9.314, 21.507], [2.676, 1.261, 24.707], [2.582, 0.401, 20.988], [8.283, 7.666, 17.902], [4.425, 7.66, 25.139], [4.425, 10.466, 25.08], [7.924, 10.468, 25.087], [7.927, 2.41, 25.138], [4.426, 5.217, 25.085], [5.61, 5.575, 16.199], [7.957, 3.974, 21.154], [4.357, 3.988, 21.489], [9.665, 5.264, 23.131], [6.381, 1.466, 19.263], [9.674, 7.985, 23.324], [9.674, 1.263, 24.71], [6.174, 10.512, 23.126], [4.66, 6.515, 21.101], [2.822, 5.519, 16.809], [8.071, 8.159, 19.814], [2.355, 7.06, 20.389], [2.676, 6.511, 24.712], [2.63, 1.462, 19.107], [10.282, 4.736, 19.142], [9.664, 10.512, 23.125], [1.015, 9.357, 21.425], [7.923, 5.219, 25.093], [6.174, 5.263, 23.13], [6.176, 1.262, 24.711], [7.574, 6.375, 20.554], [6.051, 5.13, 20.946], [6.142, 9.016, 19.66], [4.425, 2.408, 25.137], [0.926, 3.848, 23.612], [2.632, 10.66, 17.436], [2.776, 5.227, 21.048], [2.673, 5.259, 23.129], [0.973, 1.406, 21.368], [4.427, 9.097, 23.608], [2.676, 2.733, 23.32], [6.176, 7.984, 23.326], [2.673, 10.508, 23.124], [4.242, 8.089, 19.931], [9.607, 5.282, 20.99], [0.923, 10.467, 25.077], [0.926, 7.66, 25.137], [4.339, 9.351, 21.506], [7.898, 1.317, 21.234], [0.926, 9.096, 23.607], [2.506, 4.494, 19.114], [7.925, 3.853, 23.614], [9.758, 0.433, 20.989], [7.927, 7.661, 25.14], [4.426, 3.848, 23.611], [0.924, 4.504, 21.508], [6.226, 10.659, 20.984], [0.927, 2.408, 25.136], [9.674, 6.514, 24.715], [6.178, 2.735, 23.325], [2.721, 8.943, 16.368], [0.862, 8.294, 19.703], [6.176, 6.512, 24.715], [9.676, 2.736, 23.323], [0.924, 5.218, 25.082], [4.653, 6.8, 18.415], [8.022, 2.61, 19.472], [9.65, 1.696, 19.398], [2.675, 7.982, 23.322], [0.858, 10.152, 14.297], [7.925, 9.102, 23.611], [8.799, 3.869, 15.897], [8.727, 9.996, 15.477], [6.591, 8.596, 15.526], [4.358, 3.316, 17.17], [9.949, 7.138, 20.528], [9.952, 2.088, 15.272], [4.513, 2.249, 19.018], [6.679, 1.141, 15.802], [4.524, 5.241, 17.457], [10.438, 7.886, 15.603], [7.424, 10.103, 13.103], [8.491, 5.78, 15.592], [6.561, 10.209, 14.768], [4.5, 1.898, 15.666], [2.661, 9.397, 19.273], [9.407, 8.502, 12.256], [5.482, 4.345, 19.117], [8.031, 3.4, 17.599], [0.869, 6.912, 18.05], [2.139, 7.168, 13.366], [10.285, 0.389, 15.55], [4.541, 0.769, 17.503], [2.625, 1.376, 15.836], [4.873, 10.548, 14.386], [8.485, 7.648, 16.028], [1.143, 5.154, 17.96], [0.481, 10.637, 17.16], [4.466, 1.3, 20.918]]}, "run_times": ["melt and quench of 2 cells with the learned potential PET-MAD, 64 runs (172 atoms): 2,809 to 6,011 s each on 4 vCPUs (AMD EPYC, Intel Xeon).", "r²SCAN relaxation, 128 runs (172 atoms): 131 to 934 s each on 16 vCPUs (AMD EPYC, Intel Xeon).", "HSE06 single point, 4 runs (172 atoms): 763 to 1,164 s each on 16 vCPUs (Intel Xeon)."]}